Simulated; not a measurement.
{"material": "amorphous Hf₀.₉Nb₀.₁O₂.₀₅ on GaN", "family": "amorphous insulators on GaN and silicon carbide", "design": {"channel": "GaN", "host": "Hf", "guest": "Nb", "share": 0.1, "nitrogen": 0}, "what": "one periodic stack of partly crystallised Hf₀.₉Nb₀.₁O₂.₀₅ and GaN(0001), with two interfaces", "formula": "Ga120Hf32Nb4H18N120O83", "method": "Quenched from the melt with the learned potential PET-MAD, and partly relaxed in r²SCAN with the channel's inner planes held. The barriers use this stack's line-up, HSE06 edges for the channel, and dielectric-dependent PBE0 edges for the vibrating glass. The channel is two mirrored halves, whose backs are capped with hydrogen and face each other across a gap.", "check_against_measurements": {"summary": "Barriers for holes were compared with 18 photoemission values from three groups, mostly of simple oxides on GaN. A change of insulator within one group's values was 0.63 eV off, against 1.03 eV for predicting no change, but among the metal oxides alone it was hardly better than predicting no change. Barriers for electrons failed the same check (1.6 eV off, no better than no change), and oxynitrides, the interface's own dipole and the other properties are unchecked.", "properties": {"barrier for holes": {"bar": "missed, with an error in a change of 0.63 eV, where 0.5 was allowed and predicting no change gives 1.03", "least_change_taken_as_resolved": "0.65 eV"}}, "failed": {"barrier for electrons": "an error in a change of 1.63 eV, against a bar of 0.50 and 1.60 for predicting no change"}}, "known_limit": "Against 12 measured cases on GaN and SiC, ten of this method's conduction edges were within about 0.8 eV, as often high as low. MgO's was about 3 eV too low, and that of an oxide of Al and Ti 1.5 eV too high. So a change in the barrier for electrons between insulators was no better than predicting none.", "caveats": ["By our own rule, a cell is partly crystallised if its cations' strongest Bragg peak is over half a perfect crystal's. Glassy ones have 0.15 to 0.4 of it, and some lie between.", "The hybrid's gaps of these glasses can miss those of real films by about 2 eV either way. Silica's is 9.9 eV against a measured 8.9 (Afanas'ev and Stesmans, 2000), and MgO's barriers on GaN are 2.3 eV for holes and 0.1 for electrons, against a measured 1.2 and 2.8 (Supardan and colleagues, 2019)."], "against_photoemission": "This very pair wasn't compared. In the check's HfO₂ on GaN, the barrier for holes is 0.31 eV above the median of 2 series of measurements (whose values span 1.3 eV). This design may miss by another amount.", "quench_ps": 13.8, "partly_crystallised": true, "strongest_bragg_peak_of_the_cations": 0.506, "barriers_ev": {"electrons": 1.423, "holes": 1.304}, "r2scan_gap_at_one_k_point_ev": 2.406, "largest_force_left_ev_angstrom": 0.097, "structure_from_learned_potential": {"lattice_angstrom": [[9.567, 5.524, 0.0], [-9.567, 5.524, 0.0], [0.0, 0.0, 46.651]], "sites_fractional": [["Ga", 0.9948, 0.5015, 0.6006], ["Ga", 0.163, 0.8317, 0.6017], ["Ga", 0.0024, 0.0014, 0.6024], ["Ga", 0.1624, 0.332, 0.6026], ["Ga", 0.3299, 0.664, 0.6016], ["Ga", 0.3364, 0.1654, 0.6012], ["Ga", 0.4956, 0.4945, 0.5997], ["Ga", 0.6628, 0.8307, 0.6014], ["Ga", 0.4967, 0.9977, 0.601], ["Ga", 0.6627, 0.3286, 0.6025], ["Ga", 0.8281, 0.6676, 0.5985], ["Ga", 0.8294, 0.1615, 0.6022], ["N", 0.1646, 0.6667, 0.5877], ["N", 0.3296, 0.9951, 0.5872], ["N", 0.1686, 0.1692, 0.5884], ["N", 0.3278, 0.4968, 0.588], ["N", 0.496, 0.8303, 0.5878], ["N", 0.4994, 0.33, 0.5869], ["N", 0.6608, 0.6648, 0.5864], ["N", 0.8328, 0.9954, 0.5882], ["N", 0.6652, 0.1629, 0.5877], ["N", 0.8273, 0.4978, 0.5877], ["N", 0.9989, 0.8346, 0.5873], ["N", 0.9955, 0.3327, 0.5884], ["Ga", 0.1668, 0.6673, 0.5458], ["Ga", 0.3329, 0.9992, 0.5457], ["Ga", 0.1672, 0.1674, 0.5463], ["Ga", 0.3323, 0.4994, 0.546], ["Ga", 0.4994, 0.8329, 0.5459], ["Ga", 0.5001, 0.3324, 0.5456], ["Ga", 0.6658, 0.6668, 0.5452], ["Ga", 0.8334, 0.9992, 0.5462], ["Ga", 0.6669, 0.1664, 0.5461], ["Ga", 0.8321, 0.4988, 0.5457], ["Ga", 0.0005, 0.8344, 0.5456], ["Ga", 0.9994, 0.333, 0.5463], ["N", 0.0, 0.5, 0.532], ["N", 0.1667, 0.8333, 0.532], ["N", 0.0, 0.0, 0.532], ["N", 0.1667, 0.3333, 0.532], ["N", 0.3333, 0.6667, 0.532], ["N", 0.3333, 0.1667, 0.532], ["N", 0.5, 0.5, 0.532], ["N", 0.6667, 0.8333, 0.532], ["N", 0.5, 0.0, 0.532], ["N", 0.6667, 0.3333, 0.532], ["N", 0.8333, 0.6667, 0.532], ["N", 0.8333, 0.1667, 0.532], ["Ga", 0.0, 0.5, 0.4901], ["Ga", 0.1667, 0.8333, 0.4901], ["Ga", 0.0, 0.0, 0.4901], ["Ga", 0.1667, 0.3333, 0.4901], ["Ga", 0.3333, 0.6667, 0.4901], ["Ga", 0.3333, 0.1667, 0.4901], ["Ga", 0.5, 0.5, 0.4901], ["Ga", 0.6667, 0.8333, 0.4901], ["Ga", 0.5, 0.0, 0.4901], ["Ga", 0.6667, 0.3333, 0.4901], ["Ga", 0.8333, 0.6667, 0.4901], ["Ga", 0.8333, 0.1667, 0.4901], ["N", 0.1667, 0.6667, 0.4764], ["N", 0.3333, 1.0, 0.4764], ["N", 0.1667, 0.1667, 0.4764], ["N", 0.3333, 0.5, 0.4764], ["N", 0.5, 0.8333, 0.4764], ["N", 0.5, 0.3333, 0.4764], ["N", 0.6667, 0.6667, 0.4764], ["N", 0.8333, 1.0, 0.4764], ["N", 0.6667, 0.1667, 0.4764], ["N", 0.8333, 0.5, 0.4764], ["N", 0.0, 0.8333, 0.4764], ["N", 1.0, 0.3333, 0.4764], ["Ga", 0.1667, 0.6667, 0.4344], ["Ga", 0.3333, 1.0, 0.4344], ["Ga", 0.1667, 0.1667, 0.4344], ["Ga", 0.3333, 0.5, 0.4344], ["Ga", 0.5, 0.8333, 0.4344], ["Ga", 0.5, 0.3333, 0.4344], ["Ga", 0.6667, 0.6667, 0.4344], ["Ga", 0.8333, 1.0, 0.4344], ["Ga", 0.6667, 0.1667, 0.4344], ["Ga", 0.8333, 0.5, 0.4344], ["Ga", 0.0, 0.8333, 0.4344], ["Ga", 1.0, 0.3333, 0.4344], ["N", 0.0, 0.5, 0.4207], ["N", 0.1667, 0.8333, 0.4207], ["N", 0.0, 0.0, 0.4207], ["N", 0.1667, 0.3333, 0.4207], ["N", 0.3333, 0.6667, 0.4207], ["N", 0.3333, 0.1667, 0.4207], ["N", 0.5, 0.5, 0.4207], ["N", 0.6667, 0.8333, 0.4207], ["N", 0.5, 0.0, 0.4207], ["N", 0.6667, 0.3333, 0.4207], ["N", 0.8333, 0.6667, 0.4207], ["N", 0.8333, 0.1667, 0.4207], ["Ga", 0.0, 0.5, 0.3787], ["Ga", 0.1667, 0.8333, 0.3787], ["Ga", 0.0, 0.0, 0.3787], ["Ga", 0.1667, 0.3333, 0.3787], ["Ga", 0.3333, 0.6667, 0.3787], ["Ga", 0.3333, 0.1667, 0.3787], ["Ga", 0.5, 0.5, 0.3787], ["Ga", 0.6667, 0.8333, 0.3787], ["Ga", 0.5, 0.0, 0.3787], ["Ga", 0.6667, 0.3333, 0.3787], ["Ga", 0.8333, 0.6667, 0.3787], ["Ga", 0.8333, 0.1667, 0.3787], ["N", 0.1667, 0.6667, 0.365], ["N", 0.3333, 1.0, 0.365], ["N", 0.1667, 0.1667, 0.365], ["N", 0.3333, 0.5, 0.365], ["N", 0.5, 0.8333, 0.365], ["N", 0.5, 0.3333, 0.365], ["N", 0.6667, 0.6667, 0.365], ["N", 0.8333, 1.0, 0.365], ["N", 0.6667, 0.1667, 0.365], ["N", 0.8333, 0.5, 0.365], ["N", 0.0, 0.8333, 0.365], ["N", 1.0, 0.3333, 0.365], ["H", 0.3333, 1.0, 0.3432], ["H", 0.1667, 0.1667, 0.3432], ["H", 0.3333, 0.5, 0.3432], ["H", 0.5, 0.8333, 0.3432], ["H", 0.6667, 0.6667, 0.3432], ["H", 0.6667, 0.1667, 0.3432], ["H", 0.8333, 0.5, 0.3432], ["H", 0.0, 0.8333, 0.3432], ["H", 1.0, 0.3333, 0.3432], ["Ga", 0.0043, 0.509, 0.0039], ["Ga", 0.1717, 0.8383, 0.9996], ["Ga", 0.0052, 0.0039, 0.9999], ["Ga", 0.1676, 0.3336, 0.9987], ["Ga", 0.3405, 0.6684, 0.0021], ["Ga", 0.335, 0.1696, 0.9987], ["Ga", 0.5014, 0.5013, 0.9993], ["Ga", 0.6714, 0.8433, 0.9992], ["Ga", 0.5002, 0.0028, 0.0014], ["Ga", 0.6719, 0.3395, 0.9999], ["Ga", 0.8337, 0.6739, 0.9985], ["Ga", 0.8356, 0.172, 0.0016], ["N", 0.1741, 0.674, 0.0146], ["N", 0.3346, 0.0041, 0.0138], ["N", 0.1703, 0.1688, 0.0138], ["N", 0.3343, 0.4981, 0.0137], ["N", 0.5048, 0.8384, 0.0142], ["N", 0.5021, 0.3335, 0.0132], ["N", 0.6669, 0.6733, 0.013], ["N", 0.8395, 0.0068, 0.0139], ["N", 0.6673, 0.1709, 0.0142], ["N", 0.8354, 0.5086, 0.0143], ["N", 0.0033, 0.8347, 0.0129], ["N", 0.0032, 0.3387, 0.0139], ["Ga", 0.1683, 0.6686, 0.0562], ["Ga", 0.3332, 0.0008, 0.0556], ["Ga", 0.1675, 0.1669, 0.0554], ["Ga", 0.3334, 0.4988, 0.0555], ["Ga", 0.5014, 0.8342, 0.0559], ["Ga", 0.4999, 0.3328, 0.0551], ["Ga", 0.6666, 0.6675, 0.055], ["Ga", 0.8343, 0.0005, 0.0557], ["Ga", 0.6667, 0.1675, 0.0559], ["Ga", 0.8326, 0.5013, 0.0559], ["Ga", 0.0003, 0.8331, 0.0551], ["Ga", 0.0011, 0.3336, 0.0558], ["N", 0.0, 0.5, 0.0694], ["N", 0.1667, 0.8333, 0.0694], ["N", 0.0, 0.0, 0.0694], ["N", 0.1667, 0.3333, 0.0694], ["N", 0.3333, 0.6667, 0.0694], ["N", 0.3333, 0.1667, 0.0694], ["N", 0.5, 0.5, 0.0694], ["N", 0.6667, 0.8333, 0.0694], ["N", 0.5, 0.0, 0.0694], ["N", 0.6667, 0.3333, 0.0694], ["N", 0.8333, 0.6667, 0.0694], ["N", 0.8333, 0.1667, 0.0694], ["Ga", 0.0, 0.5, 0.1113], ["Ga", 0.1667, 0.8333, 0.1113], ["Ga", 0.0, 0.0, 0.1113], ["Ga", 0.1667, 0.3333, 0.1113], ["Ga", 0.3333, 0.6667, 0.1113], ["Ga", 0.3333, 0.1667, 0.1113], ["Ga", 0.5, 0.5, 0.1113], ["Ga", 0.6667, 0.8333, 0.1113], ["Ga", 0.5, 0.0, 0.1113], ["Ga", 0.6667, 0.3333, 0.1113], ["Ga", 0.8333, 0.6667, 0.1113], ["Ga", 0.8333, 0.1667, 0.1113], ["N", 0.1667, 0.6667, 0.1251], ["N", 0.3333, 1.0, 0.1251], ["N", 0.1667, 0.1667, 0.1251], ["N", 0.3333, 0.5, 0.1251], ["N", 0.5, 0.8333, 0.1251], ["N", 0.5, 0.3333, 0.1251], ["N", 0.6667, 0.6667, 0.1251], ["N", 0.8333, 1.0, 0.1251], ["N", 0.6667, 0.1667, 0.1251], ["N", 0.8333, 0.5, 0.1251], ["N", 0.0, 0.8333, 0.1251], ["N", 1.0, 0.3333, 0.1251], ["Ga", 0.1667, 0.6667, 0.167], ["Ga", 0.3333, 1.0, 0.167], ["Ga", 0.1667, 0.1667, 0.167], ["Ga", 0.3333, 0.5, 0.167], ["Ga", 0.5, 0.8333, 0.167], ["Ga", 0.5, 0.3333, 0.167], ["Ga", 0.6667, 0.6667, 0.167], ["Ga", 0.8333, 1.0, 0.167], ["Ga", 0.6667, 0.1667, 0.167], ["Ga", 0.8333, 0.5, 0.167], ["Ga", 0.0, 0.8333, 0.167], ["Ga", 1.0, 0.3333, 0.167], ["N", 0.0, 0.5, 0.1807], ["N", 0.1667, 0.8333, 0.1807], ["N", 0.0, 0.0, 0.1807], ["N", 0.1667, 0.3333, 0.1807], ["N", 0.3333, 0.6667, 0.1807], ["N", 0.3333, 0.1667, 0.1807], ["N", 0.5, 0.5, 0.1807], ["N", 0.6667, 0.8333, 0.1807], ["N", 0.5, 0.0, 0.1807], ["N", 0.6667, 0.3333, 0.1807], ["N", 0.8333, 0.6667, 0.1807], ["N", 0.8333, 0.1667, 0.1807], ["Ga", 0.0, 0.5, 0.2227], ["Ga", 0.1667, 0.8333, 0.2227], ["Ga", 0.0, 0.0, 0.2227], ["Ga", 0.1667, 0.3333, 0.2227], ["Ga", 0.3333, 0.6667, 0.2227], ["Ga", 0.3333, 0.1667, 0.2227], ["Ga", 0.5, 0.5, 0.2227], ["Ga", 0.6667, 0.8333, 0.2227], ["Ga", 0.5, 0.0, 0.2227], ["Ga", 0.6667, 0.3333, 0.2227], ["Ga", 0.8333, 0.6667, 0.2227], ["Ga", 0.8333, 0.1667, 0.2227], ["N", 0.1667, 0.6667, 0.2364], ["N", 0.3333, 1.0, 0.2364], ["N", 0.1667, 0.1667, 0.2364], ["N", 0.3333, 0.5, 0.2364], ["N", 0.5, 0.8333, 0.2364], ["N", 0.5, 0.3333, 0.2364], ["N", 0.6667, 0.6667, 0.2364], ["N", 0.8333, 1.0, 0.2364], ["N", 0.6667, 0.1667, 0.2364], ["N", 0.8333, 0.5, 0.2364], ["N", 0.0, 0.8333, 0.2364], ["N", 1.0, 0.3333, 0.2364], ["H", 0.3333, 1.0, 0.2583], ["H", 0.1667, 0.1667, 0.2583], ["H", 0.3333, 0.5, 0.2583], ["H", 0.5, 0.8333, 0.2583], ["H", 0.6667, 0.6667, 0.2583], ["H", 0.6667, 0.1667, 0.2583], ["H", 0.8333, 0.5, 0.2583], ["H", 0.0, 0.8333, 0.2583], ["H", 1.0, 0.3333, 0.2583], ["O", 0.2437, 0.5411, 0.7013], ["O", 0.9836, 0.3177, 0.689], ["O", 0.5324, 0.1002, 0.9099], ["O", 0.0291, 0.5786, 0.6927], ["O", 0.5199, 0.683, 0.6887], ["O", 0.9918, 0.2434, 0.8125], ["O", 0.6739, 0.6859, 0.9116], ["O", 0.2026, 0.8375, 0.9594], ["O", 0.2143, 0.0372, 0.9067], ["Nb", 0.1851, 0.4349, 0.885], ["Hf", 0.3072, 0.7825, 0.8681], ["O", 0.0445, 0.0361, 0.6421], ["O", 0.3721, 0.9368, 0.7983], ["O", 0.924, 0.7339, 0.8522], ["O", 0.8022, 0.2126, 0.9088], ["Hf", 0.8798, 0.3747, 0.9388], ["O", 0.4601, 0.4089, 0.7006], ["Hf", 0.7722, 0.5528, 0.8364], ["Hf", 0.9796, 0.1512, 0.667], ["O", 0.0029, 0.5366, 0.6402], ["O", 0.7666, 0.4356, 0.7495], ["O", 0.6929, 0.2252, 0.7998], ["Hf", 0.4508, 0.8365, 0.7714], ["Hf", 0.7157, 0.0024, 0.7252], ["Hf", 0.4077, 0.5552, 0.7253], ["O", 0.147, 0.2952, 0.9606], ["O", 0.3524, 0.1384, 0.6395], ["O", 0.3243, 0.6516, 0.7513], ["O", 0.5908, 0.577, 0.7451], ["Hf", 0.1538, 0.1622, 0.9339], ["O", 0.169, 0.0359, 0.7467], ["Hf", 0.8532, 0.0863, 0.8785], ["O", 0.4066, 0.5678, 0.8851], ["O", 0.8106, 0.2119, 0.74], ["Hf", 0.9149, 0.6149, 0.7727], ["O", 0.8398, 0.1337, 0.6404], ["O", 0.195, 0.5839, 0.8609], ["O", 0.209, 0.885, 0.8585], ["Hf", 0.6396, 0.457, 0.719], ["O", 0.3188, 0.8082, 0.6903], ["O", 0.8383, 0.4269, 0.8575], ["O", 0.9601, 0.0699, 0.9133], ["Hf", 0.6327, 0.6366, 0.661], ["O", 0.0248, 0.5505, 0.7463], ["O", 0.9592, 0.8206, 0.9066], ["Hf", 0.702, 0.7542, 0.7689], ["O", 0.6931, 0.9291, 0.9062], ["O", 0.5154, 0.4815, 0.9611], ["O", 0.7695, 0.8926, 0.8588], ["Hf", 0.1997, 0.6656, 0.9422], ["O", 0.0066, 0.9893, 0.9604], ["Hf", 0.6606, 0.0439, 0.9363], ["O", 0.251, 0.3174, 0.9019], ["O", 0.3433, 0.6626, 0.9627], ["Hf", 0.962, 0.6793, 0.6647], ["O", 0.8129, 0.6911, 0.9588], ["Nb", 0.2227, 0.9497, 0.7821], ["O", 0.492, 0.2582, 0.7457], ["Hf", 0.1287, 0.1926, 0.8266], ["O", 0.6972, 0.3151, 0.7], ["O", 0.5395, 0.3636, 0.9047], ["O", 0.1315, 0.8325, 0.6417], ["O", 0.3757, 0.1124, 0.6925], ["Hf", 0.4756, 0.8243, 0.6672], ["O", 0.1013, 0.4793, 0.916], ["Hf", 0.3138, 0.2201, 0.7237], ["O", 0.3145, 0.6557, 0.642], ["O", 0.6195, 0.6045, 0.8551], ["O", 0.3132, 0.1428, 0.9583], ["O", 0.0386, 0.8469, 0.692], ["Hf", 0.2036, 0.69, 0.7229], ["O", 0.0271, 0.2856, 0.8684], ["Hf", 0.675, 0.291, 0.8837], ["O", 0.6536, 0.298, 0.6409], ["O", 0.8196, 0.6838, 0.6381], ["O", 0.8418, 0.9514, 0.7531], ["O", 0.5731, 0.7876, 0.7935], ["O", 0.2847, 0.3648, 0.7409], ["O", 0.2028, 0.0913, 0.803], ["O", 0.4966, 0.0052, 0.9614], ["Hf", 0.5499, 0.1544, 0.6689], ["O", 0.2608, 0.8525, 0.7494], ["Hf", 0.896, 0.3907, 0.7169], ["O", 0.6988, 0.8968, 0.9603], ["Hf", 0.4539, 0.4163, 0.8722], ["O", 0.7994, 0.4525, 0.9113], ["O", 0.7617, 0.5971, 0.6891], ["Hf", 0.9834, 0.9371, 0.7249], ["O", 0.5887, 0.362, 0.8512], ["Nb", 0.6124, 0.7528, 0.8769], ["O", 0.7152, 0.3777, 0.9609], ["O", 0.8868, 0.7476, 0.7451], ["Hf", 0.8365, 0.8653, 0.9341], ["Hf", 0.1979, 0.0176, 0.6659], ["O", 0.8876, 0.4973, 0.8073], ["O", 0.4922, 0.9847, 0.641], ["Hf", 0.6432, 0.2207, 0.7606], ["Hf", 0.1404, 0.4997, 0.664], ["O", 0.8144, 0.1919, 0.9621], ["O", 0.8661, 0.0002, 0.6984], ["O", 0.0189, 0.5333, 0.9638], ["O", 0.6301, 0.8006, 0.6407], ["O", 0.0686, 0.7917, 0.7929], ["O", 0.5814, 0.8066, 0.7388], ["O", 0.2907, 0.3479, 0.8447], ["O", 0.0377, 0.0479, 0.8572], ["O", 0.6115, 0.014, 0.6898], ["O", 0.5624, 0.0193, 0.7511], ["Hf", 0.6629, 0.5124, 0.9356], ["Hf", 0.8558, 0.3051, 0.8256], ["O", 0.1359, 0.3368, 0.643], ["O", 0.7405, 0.161, 0.8563], ["O", 0.2976, 0.8081, 0.9099], ["O", 0.7595, 0.6379, 0.7965], ["Nb", 0.0516, 0.8924, 0.873], ["Hf", 0.3437, 0.0108, 0.9321], ["O", 0.1404, 0.1272, 0.695], ["O", 0.5013, 0.4873, 0.6385], ["O", 0.4987, 0.8242, 0.8624]]}, "structure_after_r2scan": {"lattice_angstrom": [[9.567, 5.524, 0.0], [-9.567, 5.524, 0.0], [0.0, 0.0, 46.651]], "sites_fractional": [["Ga", 0.9957, 0.5012, 0.601], ["Ga", 0.1641, 0.832, 0.6018], ["Ga", 0.0027, 0.0012, 0.6024], ["Ga", 0.1631, 0.332, 0.6025], ["Ga", 0.331, 0.6641, 0.6018], ["Ga", 0.3346, 0.1655, 0.6003], ["Ga", 0.4967, 0.4943, 0.5999], ["Ga", 0.6638, 0.8303, 0.6015], ["Ga", 0.4975, 0.9981, 0.6016], ["Ga", 0.6622, 0.3276, 0.6028], ["Ga", 0.8295, 0.6676, 0.5987], ["Ga", 0.8301, 0.1618, 0.6026], ["N", 0.1655, 0.6666, 0.5879], ["N", 0.3309, 0.995, 0.5873], ["N", 0.1667, 0.1689, 0.588], ["N", 0.3292, 0.4971, 0.5882], ["N", 0.4972, 0.8309, 0.5881], ["N", 0.5001, 0.3303, 0.5868], ["N", 0.6621, 0.6648, 0.5865], ["N", 0.8334, 0.9959, 0.5884], ["N", 0.6655, 0.1625, 0.588], ["N", 0.828, 0.4974, 0.588], ["N", 0.9998, 0.8347, 0.5875], ["N", 0.9962, 0.3328, 0.5886], ["Ga", 0.1669, 0.6672, 0.546], ["Ga", 0.3332, 0.9989, 0.5458], ["Ga", 0.1668, 0.1674, 0.5461], ["Ga", 0.3324, 0.4994, 0.5461], ["Ga", 0.4996, 0.8332, 0.5461], ["Ga", 0.5006, 0.3328, 0.5456], ["Ga", 0.6659, 0.6668, 0.5453], ["Ga", 0.8336, 0.9994, 0.5464], ["Ga", 0.6667, 0.1661, 0.5463], ["Ga", 0.8321, 0.4988, 0.5459], ["Ga", 0.0007, 0.8345, 0.5457], ["Ga", 0.9994, 0.333, 0.5464], ["N", 0.0, 0.5, 0.532], ["N", 0.1667, 0.8333, 0.532], ["N", 0.0, 0.0, 0.532], ["N", 0.1667, 0.3333, 0.532], ["N", 0.3333, 0.6667, 0.532], ["N", 0.3333, 0.1667, 0.532], ["N", 0.5, 0.5, 0.532], ["N", 0.6667, 0.8333, 0.532], ["N", 0.5, 0.0, 0.532], ["N", 0.6667, 0.3333, 0.532], ["N", 0.8333, 0.6667, 0.532], ["N", 0.8333, 0.1667, 0.532], ["Ga", 0.0, 0.5, 0.4901], ["Ga", 0.1667, 0.8333, 0.4901], ["Ga", 0.0, 0.0, 0.4901], ["Ga", 0.1667, 0.3333, 0.4901], ["Ga", 0.3333, 0.6667, 0.4901], ["Ga", 0.3333, 0.1667, 0.4901], ["Ga", 0.5, 0.5, 0.4901], ["Ga", 0.6667, 0.8333, 0.4901], ["Ga", 0.5, 0.0, 0.4901], ["Ga", 0.6667, 0.3333, 0.4901], ["Ga", 0.8333, 0.6667, 0.4901], ["Ga", 0.8333, 0.1667, 0.4901], ["N", 0.1667, 0.6667, 0.4764], ["N", 0.3333, 1.0, 0.4764], ["N", 0.1667, 0.1667, 0.4764], ["N", 0.3333, 0.5, 0.4764], ["N", 0.5, 0.8333, 0.4764], ["N", 0.5, 0.3333, 0.4764], ["N", 0.6667, 0.6667, 0.4764], ["N", 0.8333, 1.0, 0.4764], ["N", 0.6667, 0.1667, 0.4764], ["N", 0.8333, 0.5, 0.4764], ["N", 0.0, 0.8333, 0.4764], ["N", 1.0, 0.3333, 0.4764], ["Ga", 0.1667, 0.6667, 0.4344], ["Ga", 0.3333, 1.0, 0.4344], ["Ga", 0.1667, 0.1667, 0.4344], ["Ga", 0.3333, 0.5, 0.4344], ["Ga", 0.5, 0.8333, 0.4344], ["Ga", 0.5, 0.3333, 0.4344], ["Ga", 0.6667, 0.6667, 0.4344], ["Ga", 0.8333, 1.0, 0.4344], ["Ga", 0.6667, 0.1667, 0.4344], ["Ga", 0.8333, 0.5, 0.4344], ["Ga", 0.0, 0.8333, 0.4344], ["Ga", 1.0, 0.3333, 0.4344], ["N", 0.0, 0.5, 0.4207], ["N", 0.1667, 0.8333, 0.4207], ["N", 0.0, 0.0, 0.4207], ["N", 0.1667, 0.3333, 0.4207], ["N", 0.3333, 0.6667, 0.4207], ["N", 0.3333, 0.1667, 0.4207], ["N", 0.5, 0.5, 0.4207], ["N", 0.6667, 0.8333, 0.4207], ["N", 0.5, 0.0, 0.4207], ["N", 0.6667, 0.3333, 0.4207], ["N", 0.8333, 0.6667, 0.4207], ["N", 0.8333, 0.1667, 0.4207], ["Ga", 0.0, 0.5, 0.3787], ["Ga", 0.1667, 0.8333, 0.3787], ["Ga", 0.0, 0.0, 0.3787], ["Ga", 0.1667, 0.3333, 0.3787], ["Ga", 0.3333, 0.6667, 0.3787], ["Ga", 0.3333, 0.1667, 0.3787], ["Ga", 0.5, 0.5, 0.3787], ["Ga", 0.6667, 0.8333, 0.3787], ["Ga", 0.5, 0.0, 0.3787], ["Ga", 0.6667, 0.3333, 0.3787], ["Ga", 0.8333, 0.6667, 0.3787], ["Ga", 0.8333, 0.1667, 0.3787], ["N", 0.1667, 0.6667, 0.365], ["N", 0.3333, 1.0, 0.365], ["N", 0.1667, 0.1667, 0.365], ["N", 0.3333, 0.5, 0.365], ["N", 0.5, 0.8333, 0.365], ["N", 0.5, 0.3333, 0.365], ["N", 0.6667, 0.6667, 0.365], ["N", 0.8333, 1.0, 0.365], ["N", 0.6667, 0.1667, 0.365], ["N", 0.8333, 0.5, 0.365], ["N", 0.0, 0.8333, 0.365], ["N", 1.0, 0.3333, 0.365], ["H", 0.3333, 1.0, 0.3432], ["H", 0.1667, 0.1667, 0.3432], ["H", 0.3333, 0.5, 0.3432], ["H", 0.5, 0.8333, 0.3432], ["H", 0.6667, 0.6667, 0.3432], ["H", 0.6667, 0.1667, 0.3432], ["H", 0.8333, 0.5, 0.3432], ["H", 0.0, 0.8333, 0.3432], ["H", 1.0, 0.3333, 0.3432], ["Ga", 0.0034, 0.5071, 0.0036], ["Ga", 0.1712, 0.8363, 0.9993], ["Ga", 0.0044, 0.0018, 0.9999], ["Ga", 0.167, 0.3315, 0.9987], ["Ga", 0.3394, 0.6666, 0.0016], ["Ga", 0.3343, 0.1675, 0.9985], ["Ga", 0.5008, 0.4993, 0.9992], ["Ga", 0.671, 0.8415, 0.9991], ["Ga", 0.4999, 0.0012, 0.0011], ["Ga", 0.6711, 0.3376, 0.9999], ["Ga", 0.8328, 0.6715, 0.9984], ["Ga", 0.8347, 0.1703, 0.0014], ["N", 0.1734, 0.6722, 0.0145], ["N", 0.3342, 0.0023, 0.0136], ["N", 0.1698, 0.1669, 0.0138], ["N", 0.3338, 0.4968, 0.0135], ["N", 0.504, 0.8365, 0.0139], ["N", 0.5014, 0.3316, 0.0131], ["N", 0.6666, 0.6717, 0.0129], ["N", 0.839, 0.0053, 0.0138], ["N", 0.6667, 0.1691, 0.0142], ["N", 0.8348, 0.507, 0.0141], ["N", 0.0027, 0.8329, 0.0128], ["N", 0.0026, 0.3372, 0.0138], ["Ga", 0.1682, 0.6684, 0.0561], ["Ga", 0.3331, 0.0007, 0.0554], ["Ga", 0.1674, 0.1667, 0.0553], ["Ga", 0.3333, 0.4987, 0.0554], ["Ga", 0.5012, 0.834, 0.0557], ["Ga", 0.4997, 0.3325, 0.0551], ["Ga", 0.6666, 0.6674, 0.0549], ["Ga", 0.8342, 0.0004, 0.0556], ["Ga", 0.6664, 0.1673, 0.0558], ["Ga", 0.8327, 0.5013, 0.0558], ["Ga", 0.0002, 0.8328, 0.0551], ["Ga", 0.0009, 0.3334, 0.0557], ["N", 0.0, 0.5, 0.0694], ["N", 0.1667, 0.8333, 0.0694], ["N", 0.0, 0.0, 0.0694], ["N", 0.1667, 0.3333, 0.0694], ["N", 0.3333, 0.6667, 0.0694], ["N", 0.3333, 0.1667, 0.0694], ["N", 0.5, 0.5, 0.0694], ["N", 0.6667, 0.8333, 0.0694], ["N", 0.5, 0.0, 0.0694], ["N", 0.6667, 0.3333, 0.0694], ["N", 0.8333, 0.6667, 0.0694], ["N", 0.8333, 0.1667, 0.0694], ["Ga", 0.0, 0.5, 0.1113], ["Ga", 0.1667, 0.8333, 0.1113], ["Ga", 0.0, 0.0, 0.1113], ["Ga", 0.1667, 0.3333, 0.1113], ["Ga", 0.3333, 0.6667, 0.1113], ["Ga", 0.3333, 0.1667, 0.1113], ["Ga", 0.5, 0.5, 0.1113], ["Ga", 0.6667, 0.8333, 0.1113], ["Ga", 0.5, 0.0, 0.1113], ["Ga", 0.6667, 0.3333, 0.1113], ["Ga", 0.8333, 0.6667, 0.1113], ["Ga", 0.8333, 0.1667, 0.1113], ["N", 0.1667, 0.6667, 0.1251], ["N", 0.3333, 1.0, 0.1251], ["N", 0.1667, 0.1667, 0.1251], ["N", 0.3333, 0.5, 0.1251], ["N", 0.5, 0.8333, 0.1251], ["N", 0.5, 0.3333, 0.1251], ["N", 0.6667, 0.6667, 0.1251], ["N", 0.8333, 1.0, 0.1251], ["N", 0.6667, 0.1667, 0.1251], ["N", 0.8333, 0.5, 0.1251], ["N", 0.0, 0.8333, 0.1251], ["N", 1.0, 0.3333, 0.1251], ["Ga", 0.1667, 0.6667, 0.167], ["Ga", 0.3333, 1.0, 0.167], ["Ga", 0.1667, 0.1667, 0.167], ["Ga", 0.3333, 0.5, 0.167], ["Ga", 0.5, 0.8333, 0.167], ["Ga", 0.5, 0.3333, 0.167], ["Ga", 0.6667, 0.6667, 0.167], ["Ga", 0.8333, 1.0, 0.167], ["Ga", 0.6667, 0.1667, 0.167], ["Ga", 0.8333, 0.5, 0.167], ["Ga", 0.0, 0.8333, 0.167], ["Ga", 1.0, 0.3333, 0.167], ["N", 0.0, 0.5, 0.1807], ["N", 0.1667, 0.8333, 0.1807], ["N", 0.0, 0.0, 0.1807], ["N", 0.1667, 0.3333, 0.1807], ["N", 0.3333, 0.6667, 0.1807], ["N", 0.3333, 0.1667, 0.1807], ["N", 0.5, 0.5, 0.1807], ["N", 0.6667, 0.8333, 0.1807], ["N", 0.5, 0.0, 0.1807], ["N", 0.6667, 0.3333, 0.1807], ["N", 0.8333, 0.6667, 0.1807], ["N", 0.8333, 0.1667, 0.1807], ["Ga", 0.0, 0.5, 0.2227], ["Ga", 0.1667, 0.8333, 0.2227], ["Ga", 0.0, 0.0, 0.2227], ["Ga", 0.1667, 0.3333, 0.2227], ["Ga", 0.3333, 0.6667, 0.2227], ["Ga", 0.3333, 0.1667, 0.2227], ["Ga", 0.5, 0.5, 0.2227], ["Ga", 0.6667, 0.8333, 0.2227], ["Ga", 0.5, 0.0, 0.2227], ["Ga", 0.6667, 0.3333, 0.2227], ["Ga", 0.8333, 0.6667, 0.2227], ["Ga", 0.8333, 0.1667, 0.2227], ["N", 0.1667, 0.6667, 0.2364], ["N", 0.3333, 1.0, 0.2364], ["N", 0.1667, 0.1667, 0.2364], ["N", 0.3333, 0.5, 0.2364], ["N", 0.5, 0.8333, 0.2364], ["N", 0.5, 0.3333, 0.2364], ["N", 0.6667, 0.6667, 0.2364], ["N", 0.8333, 1.0, 0.2364], ["N", 0.6667, 0.1667, 0.2364], ["N", 0.8333, 0.5, 0.2364], ["N", 0.0, 0.8333, 0.2364], ["N", 1.0, 0.3333, 0.2364], ["H", 0.3333, 1.0, 0.2583], ["H", 0.1667, 0.1667, 0.2583], ["H", 0.3333, 0.5, 0.2583], ["H", 0.5, 0.8333, 0.2583], ["H", 0.6667, 0.6667, 0.2583], ["H", 0.6667, 0.1667, 0.2583], ["H", 0.8333, 0.5, 0.2583], ["H", 0.0, 0.8333, 0.2583], ["H", 1.0, 0.3333, 0.2583], ["O", 0.2498, 0.5379, 0.7017], ["O", 0.9911, 0.3181, 0.6894], ["O", 0.5303, 0.0941, 0.9093], ["O", 0.0377, 0.5798, 0.6933], ["O", 0.5259, 0.6818, 0.6891], ["O", 0.9938, 0.2372, 0.8115], ["O", 0.6718, 0.6803, 0.9117], ["O", 0.2011, 0.8333, 0.9593], ["O", 0.2123, 0.0339, 0.9067], ["Nb", 0.182, 0.4304, 0.8844], ["Hf", 0.3069, 0.7815, 0.8673], ["O", 0.0406, 0.032, 0.6423], ["O", 0.3758, 0.9226, 0.8003], ["O", 0.9236, 0.7304, 0.8521], ["O", 0.8007, 0.2073, 0.9087], ["Hf", 0.8779, 0.37, 0.9384], ["O", 0.4676, 0.4066, 0.7008], ["Hf", 0.7747, 0.5481, 0.8363], ["Hf", 0.9812, 0.1502, 0.6669], ["O", 0.0068, 0.5353, 0.6406], ["O", 0.775, 0.4348, 0.7497], ["O", 0.7, 0.2274, 0.8006], ["Hf", 0.4624, 0.8321, 0.7726], ["Hf", 0.7267, 0.003, 0.7265], ["Hf", 0.4119, 0.5483, 0.7254], ["O", 0.146, 0.2909, 0.9607], ["O", 0.3403, 0.1412, 0.6383], ["O", 0.3355, 0.6497, 0.7518], ["O", 0.5978, 0.575, 0.7453], ["Hf", 0.1519, 0.1577, 0.9339], ["O", 0.1794, 0.0328, 0.7468], ["Hf", 0.852, 0.0796, 0.8779], ["O", 0.4068, 0.5628, 0.8841], ["O", 0.8195, 0.2126, 0.7405], ["Hf", 0.9224, 0.6134, 0.7732], ["O", 0.8402, 0.1372, 0.6412], ["O", 0.1976, 0.5827, 0.8604], ["O", 0.2075, 0.8851, 0.8587], ["Hf", 0.6461, 0.455, 0.7195], ["O", 0.3261, 0.8051, 0.691], ["O", 0.8391, 0.4231, 0.8578], ["O", 0.9586, 0.0642, 0.9129], ["Hf", 0.6383, 0.6358, 0.6613], ["O", 0.0345, 0.5505, 0.7471], ["O", 0.9586, 0.8156, 0.9066], ["Hf", 0.7124, 0.7532, 0.7688], ["O", 0.6917, 0.9232, 0.9059], ["O", 0.5132, 0.4773, 0.9611], ["O", 0.7685, 0.8855, 0.8586], ["Hf", 0.1956, 0.6613, 0.9416], ["O", 0.0048, 0.9855, 0.9604], ["Hf", 0.66, 0.0393, 0.9359], ["O", 0.2449, 0.3145, 0.9021], ["O", 0.3382, 0.6585, 0.9623], ["Hf", 0.9661, 0.6782, 0.6654], ["O", 0.8114, 0.686, 0.9587], ["Nb", 0.2333, 0.9442, 0.7828], ["O", 0.5013, 0.2546, 0.7453], ["Hf", 0.1302, 0.1856, 0.8253], ["O", 0.7085, 0.3152, 0.7001], ["O", 0.5352, 0.3586, 0.9044], ["O", 0.135, 0.8315, 0.6419], ["O", 0.3847, 0.112, 0.6912], ["Hf", 0.4824, 0.823, 0.6677], ["O", 0.0976, 0.4755, 0.9153], ["Hf", 0.3217, 0.2151, 0.7235], ["O", 0.3186, 0.6553, 0.6422], ["O", 0.6218, 0.5995, 0.8552], ["O", 0.3114, 0.1379, 0.9583], ["O", 0.0419, 0.8454, 0.6924], ["Hf", 0.2134, 0.6885, 0.7238], ["O", 0.0237, 0.2841, 0.8672], ["Hf", 0.6735, 0.2852, 0.8832], ["O", 0.6524, 0.294, 0.6411], ["O", 0.8245, 0.6828, 0.6384], ["O", 0.8532, 0.9534, 0.7538], ["O", 0.584, 0.783, 0.7944], ["O", 0.2919, 0.3589, 0.7413], ["O", 0.2076, 0.0839, 0.8031], ["O", 0.4962, 0.0024, 0.9611], ["Hf", 0.5647, 0.1542, 0.6705], ["O", 0.2736, 0.853, 0.75], ["Hf", 0.906, 0.3915, 0.7175], ["O", 0.6981, 0.8932, 0.9601], ["Hf", 0.4545, 0.412, 0.8712], ["O", 0.7953, 0.4458, 0.9112], ["O", 0.7671, 0.5958, 0.6895], ["Hf", 0.9935, 0.9393, 0.7253], ["O", 0.5883, 0.356, 0.8508], ["Nb", 0.6104, 0.7468, 0.8769], ["O", 0.7126, 0.3733, 0.9609], ["O", 0.8957, 0.7479, 0.7458], ["Hf", 0.8359, 0.8598, 0.9339], ["Hf", 0.2015, 0.0179, 0.6654], ["O", 0.8968, 0.4959, 0.8079], ["O", 0.4956, 0.9844, 0.6418], ["Hf", 0.6535, 0.2203, 0.7613], ["Hf", 0.1457, 0.4998, 0.6643], ["O", 0.8126, 0.1882, 0.9621], ["O", 0.874, 0.0018, 0.699], ["O", 0.0166, 0.529, 0.9636], ["O", 0.6354, 0.8, 0.6409], ["O", 0.0777, 0.7873, 0.7933], ["O", 0.5936, 0.8069, 0.7397], ["O", 0.2887, 0.3386, 0.8446], ["O", 0.0351, 0.0454, 0.8566], ["O", 0.6194, 0.0108, 0.6909], ["O", 0.5752, 0.0181, 0.7535], ["Hf", 0.6589, 0.5057, 0.9354], ["Hf", 0.8639, 0.3042, 0.8262], ["O", 0.1387, 0.3366, 0.643], ["O", 0.7417, 0.1567, 0.8561], ["O", 0.2937, 0.8032, 0.9092], ["O", 0.7655, 0.6329, 0.7965], ["Nb", 0.049, 0.8896, 0.8728], ["Hf", 0.342, 0.0062, 0.9318], ["O", 0.1467, 0.1255, 0.6954], ["O", 0.5067, 0.4887, 0.6386], ["O", 0.4984, 0.8222, 0.8631]]}, "definitions": "The barrier for holes is the channel's valence edge less the insulator's, and that for electrons is the insulator's conduction edge less the channel's. By our own rule, the glass's valence edge passes over one filled level for every 20 anions, which in oxides usually puts it 0.2 to 0.7 eV under the highest, and with nitrogen can put it further. Its conduction edge passes over up to as many empty levels that are spread over fewer than ten atoms.", "run_times": ["r²SCAN and HSE06 on the channel's crystal (4 atoms): 11 s on 16 vCPUs (Intel Xeon).", "melt, quench and vibrations of the glass with PET-MAD, 6 runs (110 atoms): 1,547 to 1,748 s each on 4 vCPUs (AMD EPYC).", "r²SCAN relaxation of the glass in the DFT code, 6 runs (110 atoms): 543 to 1,457 s each on 16 vCPUs (Intel Xeon).", "levels of the glass in the DFT code, once with HSE06 and twice with dielectric-dependent PBE0, 6 runs (110 atoms): 823 to 1,585 s each on 16 vCPUs (Intel Xeon).", "melt and quench of the insulator on the channel with PET-MAD, 10 runs (287 atoms): 1,143 to 1,571 s each on 16 vCPUs (AMD EPYC).", "r²SCAN relaxation of the stack in the DFT code, 10 runs (377 atoms): 505 to 2,061 s each on 16 vCPUs (Intel Xeon)."]}